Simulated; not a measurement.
{"subject": "Diffusion of one Fe adatom on Ru(0001), with a full layer of H in fcc hollows", "series": ["Adatoms on Ru(0001), with a full layer of H in fcc hollows, in which the adatom changes"], "substrate": "The cell has Ru₆₄H₁₆ and one adatom, in 10.79 × 10.79 Å at 120°, and is 22.9 Å high. The slab was cut from the bulk crystal, with 4 atomic layers. The lowest 2 are held at the bulk's places. Its lattice constants are r²SCAN+rVV10's. The clean slab was relaxed in each semilocal method, also from one random shake, which found nothing lower by over 0.02 eV.", "method": {"r²SCAN+rVV10": "Plane-wave PAW in the DFT code, with a cutoff of 510 eV (the middle of a smooth one), 3 × 3 k-points centred on Γ, Gaussian smearing of 0.15 eV extrapolated to zero, and a dipole correction. Spin is collinear, with a free moment. Each site and saddle is converged to 0.03 eV/Å on DFT's own forces, and each saddle's DFT curvature along its path is negative or nearly zero, unless a doubt says otherwise. Forces had an SCF tolerance of 1e-6 eV an atom, which is looser than the default. Each energy had the default, and the program's search for lower electronic states.", "rev-vdW-DF2": "Converged in the same way in the same cell, with a cutoff of 510 eV. Its points began at r²SCAN+rVV10's, and it had no search of its own for other sites or paths.", "RPBE": "Converged in the same way in the same cell, with a cutoff of 510 eV. Its points began at r²SCAN+rVV10's, and it had no search of its own for other sites or paths.", "search": "The learned potential PET-OMat-S v1.0.0, corrected to this case's 16 r²SCAN+rVV10 points, proposed the structures. From 6 unlike places it found 3 sites and traced 4 paths between sites. Exchange with the surface's atoms isn't covered. Every energy here is DFT's, but which sites a saddle joins, and the stability of each point in other directions, rest on that corrected potential. Two uncorrected potentials also relaxed starts on and between the surface's caps, and gave no new low site.", "left_out": "The energies have no zero-point or thermal part, and no spin–orbit coupling. The cell is neutral, and the surface has no defects but those named."}, "known_errors": ["Against 87 measured barriers on flat faces, mostly of metals, r²SCAN+rVV10's median error is 26% (0.08 eV), more often too high than too low, which misses our mark of 20%. Between cases that share an adatom or a substrate and differ by over 0.1 eV, it has the right order in 169 of 186 pairs, with a mean error of 47% of the mean difference. The measurements have errors too, and those of different laboratories sometimes differ severalfold. Only 9 of them aren't on metals (Ge(001), Si(001), TiO2(110), graphene), and there the median error is 31% (0.09 eV), or 26% in PBEsol.", "Against 26 measured adsorption energies of metal atoms, nearly all on metals, r²SCAN+rVV10's median error is 26% (0.53 eV; always guessing the measured median gives 15%), and it binds too strongly in 21. That misses our mark of 10%.", "A harder search from other starts, begun on another potential, was made for 19 random cases of this sort (4 slower ones, on the less symmetric faces above all, had not ended, and may do worse). It changed 1 of 18 barriers by over 0.03 eV (+0.12 eV), and 3 more had a value in only one of the searches. Rearranged structures are only met by chance, and it met one over 0.1 eV below the usual search's lowest in 4 of those cases. In one its lowest site was 0.1 eV (3%) lower.", "Thicker or wider slabs of this sort weren't tried with an adatom."], "meanings": "An adsorption energy is from the clean slab and the free atom, and is negative where the atom binds. A barrier for hopping is the highest saddle on the lowest route that was found from the adatom's lowest site to a copy of it, less that site's energy. A structure counts as rearranged, and not as a site, if an atom of the slab has left its place, or if the adatom lies over 2 Å below where it would touch the slab from above (by covalent radii). Hydrogen isn't counted in that height, and at a site the hydrogens may have turned, and one may have left its atom, by up to 4.2 Å.", "energies_eV": {"barrier for hopping, in the easiest direction": {"r²SCAN+rVV10": 0.483, "rev-vdW-DF2": 0.438, "RPBE": 0.407}, "adsorption energy": {"r²SCAN+rVV10": -3.307, "rev-vdW-DF2": -3.322, "RPBE": -2.655}}, "agreement_between_methods": ["The barrier for hopping spans 0.076 eV among these 3 methods, or 17% of their mean size.", "The adsorption energy spans 0.667 eV among these 3 methods, or 22% of their mean size.", "They agree on the sign of each energy that more than one of them gives."], "rates_per_second": {"about": "At 25, 100, 250 and 400 °C, for crossing one copy of that saddle from the site that its barrier counts from, by transition-state theory with no tunnelling or recrossing. Every method takes r²SCAN+rVV10's prefactors, which treat the adatom alone, on a held slab, as a quantum harmonic oscillator. The prefactors haven't been checked against measurements, and an error of 0.1 eV in a barrier changes a rate 49-fold at 25 °C and 5.6-fold at 400 °C.", "hopping, in the easiest direction": {"prefactor": "3.8e12, 3.8e12, 3.8e12, 3.8e12 (from vibrations of 4.1, 4.7 and 6.5 THz at the site, and 5.2 and 6.5 THz across the saddle)", "r²SCAN+rVV10": "2.6e4, 1.1e6, 8.4e7, 9.2e8", "rev-vdW-DF2": "1.5e5, 4.6e6, 2.3e8, 2.0e9", "RPBE": "5.1e5, 1.2e7, 4.6e8, 3.4e9", "fastest_over_slowest": "19, 11, 5.4, 3.7"}}, "routes_in_r²SCAN+rVV10": {"barrier for hopping, in the easiest direction": "Routes of this height span the whole plane. On the corrected potential one of them has 3 moves, of 0.6, 0.6 and 1.7 Å, and advances by (-2.7, 0.0) Å."}, "sites_and_saddles_in_r²SCAN+rVV10": {"lowest site": {"nearest_neighbours_A": "1 H at 1.81, 2 H at 2.05, 2 Ru at 2.38, 1 Ru at 2.75", "height_over_the_clean_slab's_outermost_atom_A": 0.81, "most_displaced_atom_of_the_slab": "H, by 1.08 Å, with its neighbours 1 Ru at 1.73, 1 Fe at 1.81 Å", "adatom's_Bader_charge_e": 0.7, "adatom's_Hirshfeld_moment_muB": 3.3, "cell's_moment_muB": 5.58, "change_in_the_work_function_eV": -0.67, "atoms_around_the_adatom_A": "Fe 0.00 0.00 0.00; H -1.56 0.90 -0.12; H 0.48 -1.85 -0.74; H 1.85 0.51 -0.74; Ru 0.53 1.33 -1.90; Ru -0.89 -1.13 -1.90; Ru 1.83 -1.05 -1.77; H -2.20 -1.85 -0.81; H 0.50 2.83 -0.81; Ru -2.13 1.23 -1.72; H -2.22 2.81 -0.80; H -3.54 0.52 -0.80; H 3.18 -1.83 -0.79; Ru 0.51 -3.43 -1.85; Ru 3.23 1.28 -1.85; Ru 0.51 -0.29 -3.97; Ru -3.57 -1.08 -1.84; Ru -0.85 3.63 -1.84"}, "saddle of the hop": {"energy_over_the_lowest_site_eV": 0.483, "nearest_neighbours_A": "1 H at 1.77, 1 Ru at 2.32, 2 H at 2.47, 2 Ru at 2.60", "height_over_the_clean_slab's_outermost_atom_A": 0.92, "most_displaced_atom_of_the_slab": "H, by 1.21 Å, with its neighbours 1 Fe at 1.77, 2 Ru at 1.83 Å", "adatom's_Bader_charge_e": 0.64, "adatom's_Hirshfeld_moment_muB": 3.42, "cell's_moment_muB": 4.99, "change_in_the_work_function_eV": -0.79, "adatom's_rough_share_of_the_motion_along_the_path": 0.92, "atoms_around_the_adatom_A": "Fe 0.00 0.00 0.00; H -1.41 -0.82 -0.69; Ru 1.01 0.58 -2.01; H 2.29 -0.19 -0.90; H 0.98 2.08 -0.90; Ru -1.74 0.55 -1.86; Ru -0.39 -1.78 -1.86; H -1.75 2.10 -0.87; H 0.94 -2.57 -0.87; H -3.18 -0.13 -0.91; H -1.70 -2.69 -0.91; Ru -0.39 2.89 -1.93; Ru 2.31 -1.78 -1.93; Ru -3.12 -1.80 -1.95"}, "other site 1": {"energy_over_the_lowest_site_eV": 0.075, "nearest_neighbours_A": "3 H at 1.86, 3 Ru at 2.47", "height_over_the_clean_slab's_outermost_atom_A": 0.87, "most_displaced_atom_of_the_slab": "H, by 0.16 Å", "adatom's_Bader_charge_e": 0.65, "adatom's_Hirshfeld_moment_muB": 3.27, "cell's_moment_muB": 5.67, "change_in_the_work_function_eV": -0.74, "atoms_around_the_adatom_A": "Fe 0.00 0.00 0.00; H 1.46 0.84 -0.78; H -1.46 0.84 -0.78; H 0.00 -1.69 -0.78; Ru 0.00 1.60 -1.88; Ru 1.39 -0.80 -1.88; Ru -1.39 -0.80 -1.88; H 0.00 3.12 -0.85; H 2.71 -1.56 -0.85; H -2.71 -1.56 -0.85; Ru 2.72 1.57 -1.90; Ru -2.72 1.57 -1.90; Ru 0.00 -3.14 -1.90; Ru 0.00 0.00 -4.03"}}, "clean_surface": {"work_function_eV": {"r²SCAN+rVV10": 5.06, "rev-vdW-DF2": 5.17, "RPBE": 4.83}, "top_layer's_d_band_centre_from_the_Fermi_level_eV": {"r²SCAN+rVV10": {"Ru": -1.83}}}, "free_atom": {"moment_muB": {"r²SCAN+rVV10": 4.0, "rev-vdW-DF2": 4.0, "RPBE": 4.0}}, "run_times": ["r²SCAN+rVV10 relaxation of a clean slab (80 atoms): 441 s on 16 vCPUs (AMD EPYC).", "search for sites and paths on the learned potential PET-OMat-S v1.0.0 (81 atoms): 90 s on 8 vCPUs (Intel Xeon).", "r²SCAN+rVV10 single points that steer the search in the DFT code, 5 runs (81 atoms): 20 to 30 s each on one H100.", "search for sites and paths on the learned potential PET-OMat-S v1.0.0, corrected to the DFT points so far, 3 runs (81 atoms): 111 to 205 s each on 8 vCPUs (AMD EPYC).", "r²SCAN+rVV10 points that settle a minimum, and its search for lower states, in the DFT code, 2 runs (81 atoms): 45 to 55 s each on one H100.", "r²SCAN+rVV10 points that settle a saddle, and its search for lower states, in the DFT code (81 atoms): 52 s on one H100.", "search for sites between the caps, on the learned potential PET-OMat-S v1.0.0 (81 atoms): 29 s on 16 vCPUs (AMD EPYC).", "search for sites between the caps, on the learned potential PET-MAD-S v1.6.0 (81 atoms): 66 s on 16 vCPUs (Intel Xeon).", "r²SCAN+rVV10 single point of a clean slab, with the search for lower states, in the DFT code (80 atoms): 426 s on 16 vCPUs (AMD EPYC).", "r²SCAN+rVV10 states of a free atom in the DFT code (1 atoms): 74 s on 8 vCPUs (AMD EPYC).", "r²SCAN+rVV10 single points for the adatom's vibrations in the DFT code, 2 runs (81 atoms): 42 to 43 s each on one H100.", "rev-vdW-DF2 relaxation of a clean slab, 2 runs (80 atoms): 35 to 281 s each on 16 vCPUs (AMD EPYC).", "rev-vdW-DF2 single point of a clean slab, with the search for lower states, in the DFT code (80 atoms): 289 s on 16 vCPUs (AMD EPYC).", "rev-vdW-DF2 states of a free atom in the DFT code (1 atoms): 270 s on 8 vCPUs (AMD EPYC).", "rev-vdW-DF2 points that settle a minimum, and its search for lower states, in the DFT code, 2 runs (81 atoms): 30 to 45 s each on one H100.", "rev-vdW-DF2 points that settle a saddle, and its search for lower states, in the DFT code (81 atoms): 49 s on one H100.", "RPBE relaxation of a clean slab, 2 runs (80 atoms): 30 to 266 s each on 16 vCPUs (AMD EPYC).", "RPBE single point of a clean slab, with the search for lower states, in the DFT code (80 atoms): 233 s on 16 vCPUs (AMD EPYC).", "RPBE states of a free atom in the DFT code (1 atoms): 70 s on 8 vCPUs (AMD EPYC).", "RPBE points that settle a minimum, and its search for lower states, in the DFT code, 2 runs (81 atoms): 26 to 28 s each on one H100.", "RPBE points that settle a saddle, and its search for lower states, in the DFT code (81 atoms): 43 s on one H100."]}